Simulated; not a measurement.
{"formula": "NdPO4", "space_group": "P6_222", "property": "electric field gradients and quadrupole couplings", "method": {"name": "r²SCAN", "program": "our DFT code", "known_error": "In our tests on 74 crystals, 83 quadrupole couplings of various elements lay typically 10% from the measured ones, and within 25% four times in five, though small ones can be far off."}, "notes": ["The gradients are for atoms at rest. Vzz is the tensor's principal value of largest size. A coupling is the size of eQVzz/h, for the isotope's tabulated quadrupole moment Q (Stone, IAEA, INDC(NDS)-0833, 2021).", "Any hyperfine field from the 4f moments of Nd is left out.", "The remaining notes are on the crystal's structure and ground state.", "A real form can lie above another if it is made at high pressure or temperature. DFT can also misrank two forms, as r²SCAN puts rutile above anatase, and hcp Co above bcc.", "Nd is calculated as trivalent, with its 4f electrons held in the core, so their moment and levels are left out. Its PAW file is pslibrary's, regenerated with an added f projector that was set by agreement with VASP.", "The gap in r²SCAN is usually too narrow, but the 4f levels that are left out, above all Pr's and Tb's, can really lie inside a wide gap, and make the real one narrower still."], "values": {"sites": {"Nd": {"Vzz_1e21_V_per_m2": null}, "P": {"Vzz_1e21_V_per_m2": -0.7, "asymmetry": 0.27}, "O": {"Vzz_1e21_V_per_m2": 7.53, "asymmetry": 0.25, "Vzz_axis": "towards a neighbouring P", "isotope": "17O", "quadrupole_coupling_size_MHz": 4.66, "highest_NQR_line_MHz": 1.38}}}, "structure": {"cell": {"a": 7.13, "c": 6.357}, "sites": [["Nd", "3c", 0.5, 0, 0], ["P", "3d", 0.5, 0, 0.5], ["O", "12k", 0.137, 0.4464, 0.3152]], "relaxed_in": "r²SCAN", "starting_structure": "a calculated one from the Materials Project"}, "ground_state": {"method": "r²SCAN", "program": "our DFT code", "energy_above_hull_meV_per_atom": 35, "magnetic_order_without_4f_moments": "none"}, "notes_on_the_results": {"notes": ["In 10²¹ V/m², Vzz comes out as −14.9 (asymmetry 0.35) at Nd. That isn't given as a value, since the 4f electrons are frozen as a round shell, which leaves out their own gradient.", "By Löwdin's projections, O's p orbital along the axis of Vzz holds 1.56 electrons, and the two across it 1.76 each on average. These counts move charge from anions to cations, so they compare only between sites with like neighbours, and to about 0.03 electron. In our tests such counts followed large changes of a gradient, but not always those of about 10%.", "The remaining notes are on the crystal's structure and ground state.", "The crystal lies 35 meV per atom above another structure of this formula, a measured one (COD 9001650) in space group P2_1/c."]}, "run_times": {"this_property": ["Our DFT code, r²SCAN single point with electric field gradients (18 atoms, 162 k-points): 18 s on 4 vCPUs (AMD EPYC).", "Our DFT code, r²SCAN single point (18 atoms, 162 k-points): 23 s on 4 vCPUs (AMD EPYC).", "Together these used 2.7 vCPU-minutes."]}}